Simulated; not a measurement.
{"subject": "SiGe with B on 1.56% of the Ge sites (3.7×10²⁰ cm⁻³)", "series": ["Dopants on 1.56% of the Ge sites of SiGe (3.7×10²⁰ cm⁻³)", "B on Ge in SiGe"], "host": {"name": "SiGe", "space_group": "F-43m", "conventional_vectors_ang": {"a": [5.547, 0.0, 0.0], "b": [0.0, 5.547, 0.0], "c": [0.0, 0.0, 5.547]}, "about": "Its lattice was relaxed beforehand in our DFT code, with r²SCAN. It's an ordered model of an alloy whose real crystals are usually disordered.", "conduction_edge_at": "0.83 of the way from Γ to X", "valence_edge_at": "Γ"}, "cell": {"about": "One neutral dopant in a periodic cell with the undoped lattice, so the dopants form an ordered array, all of them substitutional, with no pairs, clusters or compensating defects. It doesn't show whether so much can be dissolved, or how much of it would be active in a real sample. In particular, one neutral dopant can't form a negative DX centre by taking another's electron.", "formula": "Ge63Si64B", "nearest_dopants_apart_ang": 15.7, "vectors_ang": [[0.0, 11.094, 11.094], [11.094, 0.0, 11.094], [11.094, 11.094, 0.0]]}, "structure": {"method": "r²SCAN in VASP 6.6.1 (our patched build), on a k-mesh of 3×3×3, through Γ, with our own optimiser. PBEsol first relaxed 6 starts with no symmetry in a cell of 64 atoms: the dopant on its site, with its neighbours moved out or in, with a bond broken in either of two ways, and shaken. r²SCAN then relaxed the lowest few there, each with the symmetry that it nearly had, and the best once more with no symmetry and a bond stretched. The lowest, and up to three others that might be lower at this concentration, were then relaxed in this cell. A form with less symmetry is taken only if it's lower by about 0.03 eV. In r²SCAN, a dopant whose valence differs from the replaced atom's began with a moment, and unless one is given lost it, or was lower without it. A hybrid's own relaxation, which wasn't run, might trap a carrier that this leaves free.", "site": "Ge site, beside 4 Si", "point_group": "-43m", "keeps_the_site's_symmetry": true, "dopant's_move_ang": 0.0, "bonds_ang": ["Si 2.096", "Si 2.096", "Si 2.096", "Si 2.096"], "the_replaced_atom's_bonds_ang": ["Si 2.402", "Si 2.402", "Si 2.402", "Si 2.402"], "atoms_near_the_dopant_ang": ["B 0.000 0.000 0.000", "Si 1.210 -1.210 -1.210", "Si -1.210 1.210 -1.210", "Si -1.210 -1.210 1.210", "Si 1.210 1.210 1.210", "Ge 2.715 2.715 0.016", "Ge -2.715 -2.715 0.015", "Ge 2.715 0.016 2.715", "Ge -0.016 -2.715 2.715", "Ge -2.715 0.016 -2.715", "Ge -0.016 2.715 -2.715", "Ge 0.016 2.715 2.715", "Ge -2.715 -0.016 2.715", "Ge -2.715 2.715 -0.015", "Ge 0.016 -2.715 -2.715", "Ge 2.715 -0.016 -2.715", "Ge 2.715 -2.715 -0.015"]}, "lattice_strain": {"method": "r²SCAN in VASP 6.6.1 (our patched build): the doped cell's stress, less the undoped cell's and corrected for the plane waves' cutoff and the forces left on its atoms, over the host's stiffness. This is the strain that would free the cell, to first order, averaged over the dopant's orientations. It includes the free carriers' own effect. The bands below are at the undoped lattice, and the gap's further change is the undoped host's under this strain, in r²SCAN.", "known_error": "Against measured lattices, for 17 dopants in Si, Ge, diamond, GaAs, GaSb and two oxides, the median error in the strain over the dopants' density was 0.25 Å³, or 9%, with every sign right, which passed our check. In those oxides, Nb's in SrTiO₃ was 1% too large, and Sn's in In₂O₃ 37% too small. It has no layered host.", "mean_linear_strain_percent": -0.263, "linear_strain_over_the_dopants'_density_ang3": -7.18, "gap's_further_change_eV": -0.012}, "bands": {"method": "Each method is a self-consistent run in VASP 6.6.1 (our patched build) on the structure above, with a Gaussian smearing of 0.08 eV and no spin–orbit coupling. Our own script unfolds its orbitals by projecting them on the host's Bloch states. A doped cell's band edge is where most of the weight of the host's edge state has gone, so the dopant's own states may lie in the gap beyond it. Where the dopant splits degenerate states, an edge or valley is the mean of those that fold onto one k-point of the cell. Changes are from the same cell with no dopant, and an edge's own shift is against the mean potential at the cores of the host's atoms beyond the dopant's neighbours. A share on an atom is that of the weight within all the atoms' spheres. Carriers count as free where over half of their orbital (or 35%, if that gives a whole number of them) lies on the host's few states nearest the edge, or nearly all on its nearest dozen, and the edge itself holds some. Two filled orbitals that share one such state evenly count as one. The plane waves reach 330 eV, with the PAW files B_GW, Ge_GW and Si_GW. The undoped host's Fermi surface for that many carriers comes from fine k-meshes of its primitive cell, in the same method, at 0 K, and gives the rigid bands' values. The unfolded band's shift and slope at 4 pairs of k-points then give the values with the dopant, and those with the same carriers in a uniform background in its place. Those points lie away from the array's Bragg planes, on HSE06's surface for the nearest of 0.5, 1, 2 or 3 carriers in the cell. An ordered array also slows an orbital just by mixing in the host's states that it folds nearby, as a random alloy wouldn't. So the slope is divided by that which the same mixture of up to 14 of the nearest would have in the rigid bands. The Fermi level and the edges keep the array's repulsion between those states, except among nearly level ones, whose mean is taken. The optical mass is ne²/ε₀ωp², with ωp unscreened, so a measured plasma edge lies lower by about √ε∞. It has no enhancement by phonons. None of these functionals has the carriers' dynamical screening, which narrows a real doped crystal's gap, and only the hybrid has part of their exchange. The array folds host states near the valence edge onto each other, and the dopant's self-consistent potential mixes them. The scattering potential is the root-mean-square matrix element between those that first become nearly level, about 0.26 eV from the edge and 0.49 Å⁻¹ apart, times the cell's volume. Where a second band is nearly level at the same wavevector, the mean includes the element with it too, which may be zero by symmetry. In the Born approximation the rate of scattering between them goes as its square. It isn't a mobility, and says nothing of scattering between other states. It's left out where the dopant mixes them strongly with further levels.", "known_error": "The masses missed our check against measured plasma energies: for 10 pairs of host and dopant, HSE06's median error was 32%, and the meta-GGAs' 19 to 34%. In HSE06, Mo in In₂O₃ got no mass, and counts as a miss. P in Ge was within 1%, Sn in In₂O₃ about 10% too light, C in GaAs 45% too heavy, and Nb in SrTiO₃ 65% too light. Two labs' masses for Al in ZnO themselves differ by a factor of 1.8. The rise of the absorption edge, or of the Fermi level over the valence edge, missed our check: for 10 donors in oxides and GaN, HSE06's was always above the measured one, by a median of 0.24 eV, or 82%, and the meta-GGAs' by 0.23 to 0.29 eV. It had the right order in 39 of the 41 pairs of one lab's samples that differ by over 0.05 eV. The gap's narrowing by carriers missed our check: for Si in β-Ga₂O₃ and Zn in GaAs, HSE06 gave only about 12% of that inferred from measurements, and the meta-GGAs about 5%. In our tests on F in ZnO and Al in Si, a cutoff of 620 eV with finer grids moved the meta-GGAs' change of gap, Fermi level and mass by at most 1%. For Al in 54 atoms of Si, a finer k-mesh moved HSE06's by 3%, 1% and under 1%. The array's shape matters. For 147 dopants in two shapes of cell, scaled to one concentration, r²SCAN's change of gap differed by a median of 0.012 eV (28% of it), and for one in ten by over 0.04 eV, or more than its own size. Between two shapes of cell, for 120 donors and acceptors in r²SCAN, the dopant's effect on the Fermi level differed by a median of 0.006 eV (2% of its depth), and for one in ten by over 0.04 eV (9%). Its effect on the mass differed by under 4% of the mass for nine in ten.", "r²SCAN, a meta-GGA": {"k_mesh": "5×5×5, through Γ", "spin": "It was run without spin.", "outcome": "Each dopant gives 1 free hole to the host's valence band, or 3.7×10²⁰ cm⁻³.", "undoped_gap_eV": 0.774, "gap_change_eV": -0.009, "conduction_edge": {"shift_eV": 0.022, "weight_kept_percent": 99, "on_the_dopant_percent": 0.2}, "valence_edge": {"shift_eV": 0.032, "weight_kept_percent": 99, "on_the_dopant_percent": 0.9}, "next_valleys": [{"band": "conduction", "at": "L", "from_the_edge_when_undoped_eV": 0.421, "change_eV": -0.011}], "free_holes": {"with_the_dopant": {"fermi_level_below_the_valence_edge_eV": 0.188, "fermi_level_below_the_conduction_edge_eV": 0.952, "optical_mass_in_electron_masses": 0.294, "unscreened_plasma_energy_eV": 1.31}, "undoped_in_a_uniform_background": {"gap_change_eV": 0.008, "fermi_level_below_the_valence_edge_eV": 0.19, "optical_mass_in_electron_masses": 0.292, "unscreened_plasma_energy_eV": 1.32}, "undoped_with_rigid_bands": {"fermi_level_below_the_valence_edge_eV": 0.19, "optical_mass_in_electron_masses": 0.292, "unscreened_plasma_energy_eV": 1.32, "states_at_the_fermi_level_per_eV_cm3": 3e+21}, "rigid_bands'_change_with_spin_orbit_coupling": {"fermi_level's_depth_eV": 0.053, "optical_mass_percent": 15}}, "band_at_the_fermi_surface": {"slope_over_the_undoped_band's": 0.99, "at_each_pair_of_k_points": [0.99, 0.99, 0.99, 0.99], "with_only_the_seven_nearest_put_down_to_the_array": 0.99, "with_the_array's_own_slowing": 0.99, "weight_kept_percent": 99, "on_the_dopant_percent": 0.9, "mostly_in_its_shell": "p", "on_the_replaced_atom_when_undoped_percent": 0.9}, "scattering_potential_for_holes_eV_ang3": 13.0}, "TASK, a meta-GGA made for band gaps": {"k_mesh": "5×5×5, through Γ", "spin": "It was run without spin.", "outcome": "Each dopant gives 1 free hole to the host's valence band, or 3.7×10²⁰ cm⁻³.", "undoped_gap_eV": 1.105, "gap_change_eV": -0.015, "conduction_edge": {"shift_eV": 0.022, "weight_kept_percent": 99, "on_the_dopant_percent": 0.2}, "valence_edge": {"shift_eV": 0.037, "weight_kept_percent": 99, "on_the_dopant_percent": 0.9}, "next_valleys": [{"band": "conduction", "at": "L", "from_the_edge_when_undoped_eV": 0.541, "change_eV": -0.012}], "free_holes": {"with_the_dopant": {"fermi_level_below_the_valence_edge_eV": 0.21, "fermi_level_below_the_conduction_edge_eV": 1.301, "optical_mass_in_electron_masses": 0.269, "unscreened_plasma_energy_eV": 1.37}, "undoped_in_a_uniform_background": {"gap_change_eV": 0.009, "fermi_level_below_the_valence_edge_eV": 0.213, "optical_mass_in_electron_masses": 0.267, "unscreened_plasma_energy_eV": 1.37}, "undoped_with_rigid_bands": {"fermi_level_below_the_valence_edge_eV": 0.213, "optical_mass_in_electron_masses": 0.267, "unscreened_plasma_energy_eV": 1.38, "states_at_the_fermi_level_per_eV_cm3": 2.7e+21}}, "band_at_the_fermi_surface": {"slope_over_the_undoped_band's": 0.99, "at_each_pair_of_k_points": [0.99, 0.99, 0.99, 0.99], "with_only_the_seven_nearest_put_down_to_the_array": 0.99, "with_the_array's_own_slowing": 0.99, "weight_kept_percent": 99, "on_the_dopant_percent": 0.9, "mostly_in_its_shell": "p", "on_the_replaced_atom_when_undoped_percent": 1.0}, "scattering_potential_for_holes_eV_ang3": 14.0}, "LAK, a meta-GGA made for gaps and bonding": {"k_mesh": "5×5×5, through Γ", "spin": "It was run without spin.", "outcome": "Each dopant gives 1 free hole to the host's valence band, or 3.7×10²⁰ cm⁻³.", "undoped_gap_eV": 1.111, "gap_change_eV": -0.011, "conduction_edge": {"shift_eV": 0.026, "weight_kept_percent": 99, "on_the_dopant_percent": 0.2}, "valence_edge": {"shift_eV": 0.036, "weight_kept_percent": 99, "on_the_dopant_percent": 0.9}, "next_valleys": [{"band": "conduction", "at": "L", "from_the_edge_when_undoped_eV": 0.451, "change_eV": -0.013}], "free_holes": {"with_the_dopant": {"fermi_level_below_the_valence_edge_eV": 0.184, "fermi_level_below_the_conduction_edge_eV": 1.284, "optical_mass_in_electron_masses": 0.309, "unscreened_plasma_energy_eV": 1.28}, "undoped_in_a_uniform_background": {"gap_change_eV": 0.007, "fermi_level_below_the_valence_edge_eV": 0.187, "optical_mass_in_electron_masses": 0.307, "unscreened_plasma_energy_eV": 1.28}, "undoped_with_rigid_bands": {"fermi_level_below_the_valence_edge_eV": 0.187, "optical_mass_in_electron_masses": 0.307, "unscreened_plasma_energy_eV": 1.28, "states_at_the_fermi_level_per_eV_cm3": 3.1e+21}}, "band_at_the_fermi_surface": {"slope_over_the_undoped_band's": 0.99, "at_each_pair_of_k_points": [0.99, 0.99, 0.99, 0.99], "with_only_the_seven_nearest_put_down_to_the_array": 0.99, "with_the_array's_own_slowing": 0.99, "weight_kept_percent": 99, "on_the_dopant_percent": 0.9, "mostly_in_its_shell": "p", "on_the_replaced_atom_when_undoped_percent": 0.9}, "scattering_potential_for_holes_eV_ang3": 14.0}, "no_result": {"HSE06": "It wasn't run in this cell."}, "agreement": "The methods agree on the number of free carriers. At the undoped lattice the gap changes by no more than 0.01 eV in r²SCAN, and narrows in TASK and LAK. Against the rigid bands', the optical mass changes by no more than 8% in r²SCAN, TASK and LAK."}, "run_times": ["PBEsol relaxation of a doped cell in VASP, 6 runs (64 atoms): 305 to 545 s each on 8 vCPUs (AMD EPYC).", "r²SCAN relaxation of a doped cell in VASP (64 atoms): 476 s on 16 vCPUs (AMD EPYC).", "r²SCAN relaxation of a doped cell in VASP, 2 runs (64 to 128 atoms): 957 to 1,662 s each on 32 vCPUs (AMD EPYC).", "r²SCAN bands of the doped cell in VASP (128 atoms): 1,195 s on 32 vCPUs (AMD EPYC).", "r²SCAN stress of the doped cell in VASP (128 atoms): 1,885 s on 32 vCPUs (AMD EPYC).", "r²SCAN stress of the undoped cell in VASP (128 atoms): 1,662 s on 32 vCPUs (AMD EPYC).", "r²SCAN bands of the undoped cell in VASP (128 atoms): 986 s on 32 vCPUs (AMD EPYC).", "r²SCAN bands of the undoped cell with carriers in a uniform background in VASP (128 atoms): 1,625 s on 32 vCPUs (AMD EPYC).", "TASK bands of the doped cell in VASP (128 atoms): 1,809 s on 32 vCPUs (AMD EPYC).", "TASK bands of the undoped cell in VASP (128 atoms): 1,532 s on 32 vCPUs (AMD EPYC).", "TASK bands of the undoped cell with carriers in a uniform background in VASP (128 atoms): 2,264 s on 32 vCPUs (AMD EPYC).", "LAK bands of the doped cell in VASP (128 atoms): 1,498 s on 32 vCPUs (AMD EPYC).", "LAK bands of the undoped cell in VASP (128 atoms): 1,574 s on 32 vCPUs (AMD EPYC).", "LAK bands of the undoped cell with carriers in a uniform background in VASP (128 atoms): 1,281 s on 32 vCPUs (AMD EPYC)."]}